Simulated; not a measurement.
{"formula": "C4H6CuO6", "space_group": "P2_1/c", "property": "magnetic ground state among collinear orders", "method": {"name": "r²SCAN+rVV10", "program": "dft", "known_error": "On insulators without a U in our tests, it told rightly whether a magnet has a net moment or is an antiferromagnet in 124 of 135, missed measured ordered moments by 0.4 μB on average, and gave an order to 9 of 22 that really have none. Its competing phases and elements may have used any of our builds. Put on one zero, their energies agreed within 0.13 meV per atom in nine of ten, but about one magnetic run in fifty ended in another state."}, "notes": ["The moments are spins alone, and a site's is that within a sphere whose radius is about 0.4 of its atom's shortest bond.", "A label such as O2 counts that element's sites, in the structure's order.", "r²SCAN binds monovalent Cu in oxides too weakly against divalent Cu and the metal, by about 0.1 eV for each Cu atom in our test against measurement. So it makes Cu₂O unstable against CuO and Cu, though the real one is stable.", "Without a U, the gap in r²SCAN+rVV10 of a compound with moments on an open d shell can be several times too narrow."], "caution": "Some of these results are doubtful; see the notes after them.", "structure": {"cell": {"a": 4.889, "b": 8.949, "c": 7.256, "beta": 107.62}, "sites": [["Cu", "2a", 0, 0, 0], ["H", "4e", 0.2565, 0.1395, 0.6138], ["H", "4e", 0.3875, 0.1697, 0.4147], ["H", "4e", 0.5286, 0.125, 0.1409], ["C", "4e", 0.059, 0.7164, 0.1401], ["C", "4e", 0.2457, 0.2144, 0.4923], ["O", "4e", 0.1613, 0.5999, 0.2309], ["O", "4e", 0.2021, 0.6633, 0.6531], ["O", "4e", 0.3226, 0.1368, 0.0543]], "relaxed_in": "r²SCAN+rVV10", "starting_structure": "a measured one from the Crystallography Open Database"}, "values": {"magnetic_order": "ferromagnetic", "kind_of_order_is_decided_in_this_method": false, "net_moment_μB_per_formula_unit": 1.0, "magnetisation_T": 0.077, "site_moments_μB": {"Cu": 0.72, "O2": 0.05}, "list_of_orders": [{"order": "parallel spins", "energy_meV_per_magnetic_atom": 0}, {"order": "spins opposed in all of the Cu–Cu pairs at 4.89 Å, none at 5.76 Å and none at 7.26 Å", "energy_meV_per_magnetic_atom": 0.4}, {"order": "spins opposed in none of the Cu–Cu pairs at 4.89 Å, half at 5.76 Å and all at 7.26 Å", "energy_meV_per_magnetic_atom": 0.7}, {"order": "spins opposed in all of the Cu–Cu pairs at 4.89 Å, half at 5.76 Å and all at 7.26 Å", "energy_meV_per_magnetic_atom": 0.7}]}, "ground_state": {"method": "r²SCAN+rVV10", "program": "dft", "energy_above_hull_meV_per_atom": 156}, "notes_on_the_results": {"notes": ["By their coarse meshes of k-points, the list's energies can be several meV off.", "The lowest orders that were compared lie within 1 meV per magnetic atom of each other, so in this method the crystal would order only below about 10 K, if at all, unless other pairs of spins couple more strongly.", "Its volume ends 8% smaller and its cell's c ends 9% shorter than in the measured structure from which it began. The calculation leaves out thermal and zero-point expansion.", "The magnetic order is undecided, since the lowest states are too close to rank with confidence. One of them has opposed spins and no net moment, and the values are for another.", "This is the lowest state found from 14 collinear starts. The list's distances and energies, per Cu, are from rougher runs with fewer k-points, on the structure relaxed from parallel spins. With the full k-points, and relaxed only where that promised a gain, the best other state lies 0.4 meV per Cu higher. The gap depends on the order: in r²SCAN+rVV10 and on the same k-points, another state, with opposed spins and no net moment, has a gap that is 0.06 eV wider. The list leaves out further states, from +0.7 up."]}}